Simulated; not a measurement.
{"formula": "Pd6Au5Al", "space_group": "Cmmm", "property": "optical response and colour of a metal", "method": {"name": "r²SCAN", "program": "dft", "known_error": "In our tests on 21 metals, its reflectance near 633 nm missed the measured one by 4 percentage points in the median, but by 19 to 28 in copper, TiN and AuAl₂, and in an earlier test by 38 in VN."}, "notes": ["The spectrum is that of independent particles, without local fields or spin–orbit coupling. The free electrons' damping isn't calculated, but taken as 0.1 eV. The transitions between bands are smeared by 0.1 eV, and their lifetimes, which would smooth peaks and dips, are left out.", "A reflectance is a flat surface's at normal incidence, and the colour is that of its mirror reflection in daylight. They and ε are means over polarisations. The film is free-standing and has that mean ε, and the sunlight is AM1.5G. The sphere is far smaller than the wavelength, and a value for a range is a mean over photon energy.", "r²SCAN puts the filled d bands of Au too high, so any transitions from them begin too low, in a true metal by some tenths of an eV.", "The lowest plasmon is taken as the first energy at which ε₁ rises through zero with an ε₂ under 2, or under 5 if that zero is sharp."], "structure": {"cell": {"a": 4.275, "b": 12.808, "c": 6.98}, "sites": [["Pd", "4k", 0, 0, 0.2722], ["Pd", "8n", 0, 0.3418, 0.258], ["Au", "2b", 0.5, 0, 0], ["Au", "4i", 0, 0.1669, 0], ["Au", "4j", 0, 0.1722, 0.5], ["Al", "2c", 0.5, 0, 0.5]], "relaxed_in": "r²SCAN", "starting_structure": "a guess, made by putting other elements into a known structure and scaling its cell"}, "values": {"unscreened_plasma_energy_of_free_electrons_eV": 5.71, "polarisation_of_plasmon_and_onset": "none, as they are those of the mean ε", "lowest_plasmon_eV": null, "interband_onset_eV": null, "reflectance_percent": {"450 nm": 54, "550 nm": 59, "633 nm": 62, "650 nm": 63}, "permittivity_at_633_nm": {"ε1": -8.4, "ε2": 18}, "interband_ε2": {"0.5 eV": 34, "0.75 eV": 31, "1 eV": 30, "1.25 eV": 28, "1.5 eV": 25, "2 eV": 17, "3 eV": 9.5, "5 eV": 4.9}, "plasmonic_quality_−ε1/ε2_at_633_nm": 0.48, "colour_CIELAB": {"L*": 82, "a*": 0, "b*": 5, "C*": 5}, "sunlight_absorbed_by_an_opaque_piece_percent": 35, "daylight_through_a_10_nm_film_percent": 27, "width_of_hyperbolic_range_eV": 0.0, "absorption_of_a_small_sphere_in_water_um2_per_um3": {"400 to 700 nm": 20, "700 to 1350 nm": 4.8}, "mean_interband_ε2_from_800_to_2500_nm": 30}, "ground_state": {"method": "r²SCAN", "program": "dft", "energy_above_hull_meV_per_atom": 7, "magnetic_order": "none"}, "notes_on_the_results": {"notes": ["The free electrons' plasma energy is 5.71 eV (5.7 along a, 5.7 along b and 5.8 along c). The mean ε₁ first rises through zero at 5.09 eV, but with an ε₂ of 4.9 that is too damped to count as a plasmon. With such a loss a zero counts only if its width is under a fifth of its energy, and this one's width is more than that energy. The mean ε has no plasmon up to 24 eV.", "The mean ε₂ of the transitions between bands is already over 1 at 0.3 eV, the lowest energy that is looked at, so no onset is given.", "At 633 nm, depending on the polarisation, it reflects 63% along a, 64% along b and 60% along c, a contrast of 4 points.", "The absorption of a small sphere of it in water has no strong, clear peak between 0.5 and 5 eV, but rises to 74 μm² per μm³ by 5 eV. The sphere's plasmon needs ε₁ near −3.5 and a small ε₂.", "From 5.03 eV to 5.13 eV, ε₁ is negative for one polarisation and positive for another. But to count as hyperbolic it has to be larger in size than ε₂ in both, and no such range is 0.05 eV wide. Within that stretch it comes nearest at 5.09 eV, where ε is −0.08 + 4.9i along a, 0.00 + 4.9i along b and 0.07 + 4.8i along c.", "The remaining notes are on the crystal's structure and ground state.", "Another structure of this formula, one from Alexandria in space group Immm, lies 7 meV per atom below the crystal."]}, "run_times": {"this_property": ["r²SCAN single point with independent-particle optics (12 atoms, 320 k-points, 80-point k-mesh for the optics, 193 bands, k·p interpolation between the k-points): 2.6 min on 4 vCPUs (Intel Xeon)."]}}